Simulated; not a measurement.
{"formula": "Tb2Cu(SO4)2(OH)4", "space_group": "P2_1/c", "property": "phonon spectrum", "method": {"name": "harmonic phonons by finite displacements in r²SCAN", "program": "Our DFT code for the forces and phonopy 4.13 for the interpolation, with our own scripts for the force constants and sums", "known_error": "In our tests of r²SCAN on magnetic insulators, mostly with a U, the highest optical frequency at Γ, without any longitudinal shift, was typically 1% from the measured one and at worst 35% (17 crystals), and the entropy, which lacks the spins' part, up to 22% too low (4)."}, "notes": ["The force constants are from frozen waves at 8 distinct wavevectors, on a superlattice that is at least 12 Å across.", "The LO–TO splitting is from Born charges and ε∞ found by perturbation theory in our DFT code with PBEsol+U, on the crystal as relaxed in PBEsol+U, with a U of 7 eV on Cu, so the longitudinal modes and the highest frequency are less sure than the rest.", "The optical frequencies at Γ are without the shift of the longitudinal modes.", "The sums over the modes are given whether or not the crystal survives to each temperature, and leave out anharmonicity, thermal expansion and the spins' part.", "The sums also lack the part of the 4f electrons that are held in the core.", "An instability between the calculated wavevectors could be missed, as could a weak one to a uniform strain.", "The Debye temperature is that of a Debye spectrum with the same mean frequency, and can lie far from the usual one, which rests on the sound waves.", "The dispersion's lines are in the reciprocal axes of the conventional cell, and run from Γ up to the wave that doubles the primitive cell. A point with * is interpolated, which is least sure for the lowest branches, and can make a real mode imaginary. At ζ = 0 the longitudinal modes have their shift for that direction. Only the lowest and the highest modes are listed, and … stands for the rest.", "Wavevectors q are in the reciprocal axes of the conventional cell.", "Our tests of these vibrations against measurement had no crystal with a partly filled 4f shell in the core.", "The remaining notes are on the crystal's structure and ground state.", "Tb is calculated as trivalent, with its 4f electrons held in the core, so their moment and levels are left out. Its PAW file is pslibrary's, regenerated with an added f projector that was set by agreement with VASP.", "Tb's filled 4f level can really lie above the anions' bands, and narrow the gap greatly.", "r²SCAN can choose the wrong magnetic order, or give one to a crystal that really has none."], "caution": "The crystal's structure or ground state is in some doubt; see the notes after the results.", "structure": {"cell": {"a": 6.272, "b": 6.669, "c": 10.711, "beta": 98}, "sites": [["Tb", "4e", 0.0765, 0.0079, 0.3189], ["Cu", "2a", 0, 0, 0], ["H", "4e", 0.2501, 0.7134, 0.6231], ["H", "4e", 0.2736, 0.621, 0.3867], ["S", "4e", 0.3615, 0.1693, 0.6291], ["O", "4e", 0.1051, 0.6819, 0.6373], ["O", "4e", 0.1217, 0.6574, 0.373], ["O", "4e", 0.1961, 0.0574, 0.5402], ["O", "4e", 0.2501, 0.1934, 0.744], ["O", "4e", 0.4126, 0.1399, 0.0761], ["O", "4e", 0.4495, 0.5407, 0.8389]], "relaxed_in": "r²SCAN", "starting_structure": "a measured one from the Crystallography Open Database"}, "values": {"has_imaginary_modes": false, "highest_frequency_cm-1": 3763, "optical_frequencies_at_gamma_cm-1": [69, 69, 84, 95, 100, 104, 106, 110, 115, 120, 121, 124, 130, 135, 135, 137, 138, 140, 152, 152, 152, 158, 161, 165, 174, 177, 179, 186, 188, 192, 195, 215, 218, 225, 227, 232, 246, 249, 251, 267, 277, 280, 286, 294, 295, 322, 331, 334, 339, 346, 357, 369, 395, 403, 404, 409, 422, 428, 429, 438, 440, 447, 465, 470, 481, 485, 493, 496, 513, 533, 537, 582, 589, 590, 597, 598, 610, 612, 612, 619, 622, 633, 634, 652, 655, 656, 656, 750, 757, 776, 781, 862, 868, 868, 876, 969, 973, 975, 975, 995, 999, 1002, 1009, 1014, 1031, 1031, 1051, 1137, 1143, 1144, 1147, 1234, 1241, 1244, 1264, 3579, 3580, 3585, 3586, 3759, 3760, 3760, 3761], "highest_longitudinal_frequency_at_gamma_cm-1": 3762, "frequencies_at_zone_boundary_cm-1": {"q = (0, 0, 1/2)": [37, 37, 46, 46, 81, 81, 100, 100, 102, 102, 117, 117, 121, 121, 124, 124, 125, 125, 135, 135, 147, 147, 152, 152, 164, 164, 171, 171, 185, 185, 186, 186, 199, 199, 210, 210, 230, 230, 242, 242, 254, 254, 273, 273, 281, 281, 295, 295, 328, 328, 341, 341, 360, 360, 373, 373, 399, 399, 414, 414, 430, 430, 438, 438, 472, 472, 482, 482, 484, 484, 503, 503, 534, 534, 584, 584, 595, 595, 609, 609, 612, 612, 620, 620, 635, 635, 655, 655, 657, 657, 762, 762, 781, 781, 866, 866, 872, 872, 969, 969, 978, 978, 997, 997, 1009, 1009, 1031, 1031, 1056, 1056, 1140, 1140, 1147, 1147, 1237, 1237, 1258, 1258, 3580, 3580, 3585, 3585, 3760, 3760, 3761, 3761], "q = (1/2, 0, 0)": [48, 49, 79, 85, 91, 93, 96, 100, 102, 110, 112, 117, 121, 126, 133, 133, 133, 134, 136, 136, 139, 141, 152, 153, 155, 160, 166, 168, 172, 177, 182, 184, 190, 202, 213, 229, 229, 233, 246, 247, 249, 250, 266, 275, 283, 291, 293, 295, 321, 330, 333, 339, 340, 354, 379, 397, 403, 404, 408, 423, 432, 433, 434, 436, 446, 473, 480, 483, 487, 492, 501, 512, 530, 531, 586, 586, 593, 595, 600, 603, 612, 613, 615, 624, 636, 641, 650, 657, 659, 665, 753, 755, 768, 786, 862, 866, 866, 878, 969, 982, 986, 987, 989, 990, 998, 1001, 1016, 1021, 1030, 1037, 1140, 1165, 1168, 1226, 1230, 1240, 1245, 1256, 3586, 3586, 3586, 3596, 3760, 3760, 3761, 3763], "q = (0, 1/2, 0)": [55, 55, 67, 67, 86, 86, 90, 90, 103, 103, 107, 107, 114, 114, 122, 122, 132, 132, 134, 134, 144, 144, 150, 150, 158, 158, 170, 170, 180, 180, 196, 196, 199, 199, 216, 216, 232, 232, 237, 237, 245, 245, 272, 272, 285, 285, 299, 299, 328, 328, 344, 344, 360, 360, 377, 377, 401, 401, 412, 412, 432, 432, 435, 435, 471, 471, 485, 485, 487, 487, 506, 506, 524, 524, 590, 590, 603, 603, 609, 609, 614, 614, 632, 632, 639, 639, 646, 646, 660, 660, 752, 752, 786, 786, 867, 867, 874, 874, 972, 972, 978, 978, 992, 992, 1008, 1008, 1021, 1021, 1044, 1044, 1142, 1142, 1146, 1146, 1240, 1240, 1270, 1270, 3580, 3580, 3585, 3585, 3760, 3760, 3761, 3761], "q = (1/2, 0, 1/2)": [62, 62, 81, 81, 94, 94, 100, 100, 109, 109, 117, 117, 122, 122, 122, 122, 132, 132, 135, 135, 137, 137, 152, 152, 158, 158, 166, 166, 174, 174, 184, 184, 204, 204, 219, 219, 234, 234, 242, 242, 250, 250, 276, 276, 279, 279, 295, 295, 327, 327, 338, 338, 361, 361, 370, 370, 400, 400, 415, 415, 428, 428, 438, 438, 474, 474, 482, 482, 494, 494, 498, 498, 530, 530, 586, 586, 594, 594, 601, 601, 613, 613, 619, 619, 640, 640, 654, 654, 660, 660, 760, 760, 773, 773, 866, 866, 870, 870, 976, 976, 984, 984, 990, 990, 1001, 1001, 1017, 1017, 1035, 1035, 1147, 1147, 1200, 1200, 1233, 1233, 1251, 1251, 3586, 3586, 3590, 3590, 3761, 3761, 3762, 3762], "q = (0, 1/2, 1/2)": [63, 63, 71, 71, 72, 72, 97, 97, 102, 102, 111, 111, 111, 111, 124, 124, 125, 125, 134, 134, 142, 142, 148, 148, 162, 162, 169, 169, 183, 183, 194, 194, 202, 202, 214, 214, 233, 233, 242, 242, 243, 243, 268, 268, 289, 289, 293, 293, 332, 332, 344, 344, 364, 364, 383, 383, 401, 401, 409, 409, 430, 430, 436, 436, 462, 462, 482, 482, 488, 488, 513, 513, 522, 522, 590, 590, 602, 602, 610, 610, 614, 614, 634, 634, 637, 637, 647, 647, 658, 658, 762, 762, 777, 777, 870, 870, 872, 872, 973, 973, 977, 977, 992, 992, 1016, 1016, 1016, 1016, 1043, 1043, 1142, 1142, 1146, 1146, 1241, 1241, 1267, 1267, 3580, 3580, 3585, 3585, 3760, 3760, 3761, 3761], "q = (1/2, 1/2, 1/2)": [70, 70, 84, 84, 96, 96, 101, 101, 102, 102, 113, 113, 119, 119, 127, 127, 131, 131, 136, 136, 140, 140, 144, 144, 150, 150, 165, 165, 175, 175, 187, 187, 202, 202, 221, 221, 230, 230, 238, 238, 249, 249, 271, 271, 290, 290, 295, 295, 334, 334, 338, 338, 359, 359, 379, 379, 404, 404, 410, 410, 429, 429, 437, 437, 462, 462, 487, 487, 488, 488, 510, 510, 520, 520, 595, 595, 597, 597, 609, 609, 611, 611, 634, 634, 640, 640, 650, 650, 652, 652, 766, 766, 769, 769, 864, 864, 877, 877, 969, 969, 988, 988, 996, 996, 999, 999, 1018, 1018, 1033, 1033, 1152, 1152, 1180, 1180, 1234, 1234, 1254, 1254, 3586, 3586, 3587, 3587, 3760, 3760, 3761, 3761], "q = (1/2, 1/2, 0)": [73, 73, 78, 78, 93, 93, 93, 93, 114, 114, 118, 118, 124, 124, 126, 126, 129, 129, 134, 134, 137, 137, 144, 144, 152, 152, 162, 162, 177, 177, 185, 185, 198, 198, 221, 221, 229, 229, 236, 236, 252, 252, 271, 271, 288, 288, 302, 302, 329, 329, 338, 338, 357, 357, 375, 375, 403, 403, 415, 415, 429, 429, 436, 436, 471, 471, 485, 485, 490, 490, 504, 504, 522, 522, 594, 594, 598, 598, 608, 608, 612, 612, 632, 632, 642, 642, 651, 651, 652, 652, 753, 753, 781, 781, 864, 864, 878, 878, 968, 968, 988, 988, 992, 992, 1002, 1002, 1015, 1015, 1035, 1035, 1150, 1150, 1182, 1182, 1234, 1234, 1254, 1254, 3585, 3585, 3587, 3587, 3760, 3760, 3761, 3761]}, "dispersion_cm-1": {"(ζ, 0, 0)": {"ζ = 0": [0, 0, 0, 69, 69, 84, 95, 102, 104, 106, 110, 118, 120, 124, 124, 130, 135, "…", 3601, 3760, 3760, 3761, 3762], "ζ = 1/4*": [31, 32, 69, 76, 78, 93, 98, 101, 105, 108, 111, 117, 123, 124, 130, "…", 3599, 3760, 3760, 3761, 3762], "ζ = 1/2": [48, 49, 79, 85, 91, 93, 97, 100, 102, 109, 112, 117, 121, 126, 133, "…", 3596, 3760, 3760, 3761, 3763]}, "(0, ζ, 0)": {"ζ = 0": [0, 0, 0, 69, 69, 85, 96, 99, 104, 106, 110, 115, 120, 121, 124, 130, 135, "…", 3586, 3759, 3760, 3760, 3761], "ζ = 1/4*": [29, 38, 59, 70, 76, 82, 87, 97, 99, 103, 104, 118, 119, 122, 125, "…", 3586, 3760, 3760, 3760, 3761], "ζ = 1/2": [55, 55, 67, 67, 86, 86, 90, 90, 103, 103, 107, 107, 114, 114, 122, 122, 132, 132, 134, 134, 144, 144, 150, 150, 158, 158, 170, 170, 180, 180, "…", 1270, 1270, 3580, 3580, 3585, 3585, 3760, 3760, 3761, 3761]}, "(0, 0, ζ)": {"ζ = 0": [0, 0, 0, 69, 69, 84, 95, 104, 104, 106, 110, 115, 120, 123, 124, 130, 135, "…", 3586, 3759, 3760, 3760, 3761], "ζ = 1/4*": [20, 23, 43, 58, 62, 91, 97, 102, 104, 106, 110, 119, 121, 122, 123, "…", 3586, 3759, 3760, 3761, 3761], "ζ = 1/2": [37, 37, 46, 46, 81, 81, 100, 100, 102, 102, 117, 117, 121, 121, 124, 124, 125, 125, 135, 135, 147, 147, 152, 152, 164, 164, 171, 171, 185, 185, "…", 1258, 1258, 3580, 3580, 3585, 3585, 3760, 3760, 3761, 3761]}}, "density_of_states": {"bin_width_cm-1": 200, "percent_of_modes": [26, 19, 17, 13, 8, 8, 3, 0, 0, 0, 0, 0, 0, 0, 0, 0, 0, 3, 3]}, "mean_frequency_cm-1": 688, "mean_frequency_by_element_cm-1": {"Tb": 136, "Cu": 209, "H": 1681, "S": 688, "O": 489}, "debye_temperature_of_the_mean_frequency_K": 1320, "widest_gap_cm-1": 2309, "branch_groups": [{"branches": 48, "range_cm-1": [0, 307], "kinetic_energy_percent": {"O": 56, "Tb": 24}}, {"branches": 26, "range_cm-1": [321, 538], "kinetic_energy_percent": {"O": 89}}, {"branches": 16, "range_cm-1": [582, 668], "kinetic_energy_percent": {"O": 61, "H": 22, "S": 17}}, {"branches": 4, "range_cm-1": [750, 788], "kinetic_energy_percent": {"H": 89, "O": 10}}, {"branches": 4, "range_cm-1": [862, 880], "kinetic_energy_percent": {"H": 91}}, {"branches": 12, "range_cm-1": [967, 1058], "kinetic_energy_percent": {"O": 53, "H": 31, "S": 15}}, {"branches": 8, "range_cm-1": [1137, 1270], "kinetic_energy_percent": {"O": 57, "S": 41}}, {"branches": 4, "range_cm-1": [3579, 3601], "kinetic_energy_percent": {"H": 94}}, {"branches": 4, "range_cm-1": [3759, 3763], "kinetic_energy_percent": {"H": 94}}], "zero_point_energy_meV_per_atom": 127.9, "vibrational_free_energy_meV_per_atom": {"50 K": 128, "100 K": 126, "200 K": 119, "298 K": 105, "600 K": 34, "1000 K": -108}, "vibrational_entropy_J_per_K_mol_atoms": {"50 K": 1.2, "100 K": 4.3, "200 K": 10.6, "298 K": 16.0, "600 K": 28.5, "1000 K": 39.4}, "isochoric_heat_capacity_J_per_K_mol_atoms": {"50 K": 2.7, "100 K": 6.5, "200 K": 11.8, "298 K": 15.3, "600 K": 20.2, "1000 K": 22.3}, "isochoric_specific_heat_at_298_K_J_per_g_K": 0.5, "mean_on_site_force_constant_N_per_m": {"Tb": 224, "Cu": 242, "H": 277, "S": 1246, "O": 379}, "rms_displacement_along_one_axis_at_298_K_Å": {"Tb": 0.071, "Cu": 0.088, "H": 0.16, "S": 0.077, "O": 0.103}, "rms_displacement_along_one_axis_at_0_K_Å": {"Tb": 0.031, "Cu": 0.043, "H": 0.136, "S": 0.041, "O": 0.061}, "rms_displacement_by_axis_at_298_K_Å": {"Tb": {"a": 0.072, "b": 0.072, "c": 0.07}, "Cu": {"a": 0.108, "b": 0.081, "c": 0.068}, "H": {"a": 0.124, "b": 0.176, "c": 0.171}, "S": {"a": 0.067, "b": 0.081, "c": 0.082}, "O": {"a": 0.098, "b": 0.106, "c": 0.102}}}, "ground_state": {"method": "r²SCAN", "program": "our DFT code", "energy_above_hull_meV_per_atom": 0, "magnetic_order_without_4f_moments": "antiferromagnetic"}, "notes_on_the_results": {"notes": ["The zone's boundary is listed only where a wave doubles the cell. The softest mode there has 52% of its kinetic energy on Tb and 30% on O.", "The forces are those of its calculated antiferromagnetic order at 0 K.", "The remaining notes are on the crystal's structure and ground state.", "Without a U, the gap in r²SCAN of a compound with moments on an open d shell can be several times too narrow."]}, "run_times": {"this_property": ["Our DFT code, r²SCAN single point, 294 runs (spin-polarised): from 35 s (42 atoms, 64 k-points) to 2.9 min (84 atoms, 32 k-points) on 16 vCPUs, summing to 9.0 h.", "Our DFT code, PBEsol+U single point, 3 runs (42 atoms, spin-polarised): from 30 s (24 k-points) to 81 s (90 k-points) on 16 vCPUs (AMD EPYC), summing to 2.4 min.", "Our DFT code, PBEsol+U search for the lowest filling of the orbitals (42 atoms, 8 k-points, spin-polarised, light settings): 31 s on 4 vCPUs (AMD EPYC).", "Our DFT code, PBEsol+U relaxation (42 atoms, 24 k-points, spin-polarised, 10 steps): 2.5 min on 16 vCPUs (AMD EPYC).", "Our DFT code, PBEsol+U single point with band energies, 3 runs (42 atoms, 90 k-points, spin-polarised): from 70 s (bands at 15 k-points) to 1.8 min (bands at 108 k-points) on 16 vCPUs (AMD EPYC), summing to 4.6 min.", "Our DFT code, PBEsol+U DFPT permittivity and Born charges with their ground state (42 atoms, 36 k-points, 144-point k-mesh for the field's response in a reduced basis, spin-polarised): 8.6 min on 32 vCPUs (AMD EPYC).", "phonopy, phonon spectrum and thermal properties from given force constants (42 atoms): 15 s on 4 vCPUs (AMD EPYC).", "phonopy, phonon density of states from given force constants (42 atoms): 6 s on 4 vCPUs (AMD EPYC).", "phonopy, phonon dispersion from given force constants (42 atoms): 2 s on 4 vCPUs (AMD EPYC).", "Together these used 151 vCPU-hours."]}}